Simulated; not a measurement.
{"formula": "Cs2HgBr4", "space_group": "P2_1/c", "property": "refractive index and optical absorption", "method": {"name": "r²SCAN+rVV10 by independent particles, moved to HSE06's gap, without excitons, local fields, phonons or spin–orbit coupling", "program": "dft", "known_error": "In our tests on 54 crystals with direct gaps over 1.2 eV, it missed the refractive index measured below the gap by 3% on average, while Abbe numbers were about a quarter too high, and absorption near the edge was often only half the measured."}, "notes": ["If p, d or f levels of Hg form a band edge, spin–orbit coupling mixes them, which can shrink the spread between polarisations.", "The onsets share the error of HSE06's gap. In our tests on 150 semiconductors to which it gave 1 to 4 eV, HSE06 missed the measured gap by 0.3 eV on average, and was up to about 1 eV too narrow in ionic ones.", "The remaining notes are on the crystal's structure and ground state.", "The gap of a halide in r²SCAN+rVV10 is typically 25 to 35% too narrow, by our tests."], "caution": "Some of these results are doubtful; see the notes after them.", "values": {"refractive_index_at_long_wavelengths": 1.81, "electronic_permittivity": 3.27, "refractive_index_at_589_nm": 1.86, "refractive_index_at_589_nm_by_polarisation": {"at 14° from c": 1.85, "at 41° from a": 1.86, "along b": 1.89}, "birefringence_at_long_wavelengths": 0.037, "birefringence_at_589_nm": 0.039, "abbe_number": 19, "onset_of_direct_absorption_at_1_per_μm_eV": 3.69, "onset_above_band_gap_eV": 0.03, "onset_of_direct_absorption_at_10_per_μm_eV": 4.07, "direct_absorption_at_589_nm_per_μm": 0, "efficiency_of_an_ideal_solar_cell_0.5_μm_thick_by_direct_absorption_percent": 0.6}, "structure": {"cell": {"a": 7.7, "b": 10.196, "c": 15.777, "beta": 117.7}, "sites": [["Cs", "4e", 0.055, 0.0087, 0.3284], ["Cs", "4e", 0.3788, 0.1081, 0.1105], ["Hg", "4e", 0.3313, 0.7153, 0.0723], ["Br", "4e", 0.1145, 0.6632, 0.4094], ["Br", "4e", 0.2236, 0.6927, 0.6979], ["Br", "4e", 0.3162, 0.1832, 0.8691], ["Br", "4e", 0.3269, 0.0386, 0.5851]], "relaxed_in": "r²SCAN+rVV10", "starting_structure": "a measured one from the Crystallography Open Database"}, "ground_state": {"method": "r²SCAN+rVV10", "program": "dft", "energy_above_hull_meV_per_atom": 3, "magnetic_order": "none"}, "notes_on_the_results": {"notes": ["Every transition is moved up by 0.75 eV, which makes the least direct gap 3.66 eV, as in HSE06. That is also its band gap.", "The transition across r²SCAN+rVV10's least direct gap, at Γ, is allowed: its Kane energy 2|p|²/m is 1.43 eV, as a mean over polarisations.", "Some polarisation reaches 1 per μm at 3.66 eV, and at 3.92 eV all of them do, a spread of 0.26 eV. The first polarisation lies nearly perpendicular to the bc plane and the last along b, 90° apart.", "Up to 11 eV, the mean ε₂, smoothed by 0.1 eV, has peaks of 3.1 at 4.6 eV, 2.3 at 5.9 eV, 4.0 at 8.2 eV and 4.3 at 9.8 eV.", "Spin–orbit coupling, which is left out, narrows the least direct gap by 0.10 eV, and may move the onsets by as much."]}, "run_times": {"this_property": ["HSE06 single point with band energies (28 atoms, 6 k-points, bands at 6 k-points): 43 s on 32 vCPUs (AMD EPYC).", "r²SCAN+rVV10 single point with independent-particle optics (28 atoms, 16 k-points, 315 bands, k·p interpolation between the k-points): 59 s on 16 vCPUs (AMD EPYC).", "r²SCAN+rVV10 single point with independent-particle optics (28 atoms, 16 k-points, 1 k-point for the optics, 71 empty bands): 34 s on 16 vCPUs (AMD EPYC).", "Together these used 48 vCPU-minutes."]}}